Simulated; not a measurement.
{"title": "A matched pair for the selective deposition of HfO₂: HfCp(NMe₂)₃, with AcOH as the inhibitor, on Ru(0001) and on HfO₂", "precursor": "HfCp(NMe₂)₃ [(cyclopentadienyl)tris(dimethylamido)hafnium]", "inhibitor": "AcOH [acetic acid]", "co-reactant": "H₂O [water]", "series": ["Selective deposition: each precursor, after AcOH [acetic acid], on two surfaces. The first is bare Ru(0001), and the second is amorphous HfO₂ with 6.7 OH per nm²", "Selective deposition: HfCp(NMe₂)₃ [(cyclopentadienyl)tris(dimethylamido)hafnium], after each inhibitor, on two surfaces. The first is bare Ru(0001), and the second is amorphous HfO₂ with 6.7 OH per nm²"], "method": "Plane-wave PAW DFT, on periodic slabs. Learned potentials quenched any glass and proposed the poses and paths, and r²SCAN+rVV10 refined the lowest, so it gives the structures, bond lengths and charges. The other functionals' energies are single points on those structures, with hybrids only where the slab has a gap. A lower pose or path may exist, and only a few sorts of first reaction were searched. On a layer those were up to three sorts at what is left of the surface, and one attack on the inhibitor.", "known_errors": "Such calculations failed our test of whether they predict a measured selectivity. A kinetic rule, which we fixed beforehand, turned their energies into a call of growth on one surface, on the other, or with no selectivity. It was right for 22 of 50 published cases (44%), where always saying “no selectivity” is right for 25. Of the 25 selective cases it got 6 and had 3 backwards, and it called 9 of the other 25 selective. Where all the functionals agreed it was right for 19 of 38. On 24 further cases it got 11, as does that same guess. This tests the slabs, the energies and that rule together, and says nothing of any one energy's accuracy. The simpler comparisons of rates that are given here weren't tested themselves, and neither they nor the methods' agreement should be read as a forecast of whether or where a film grows. Each surface is one small, ideal patch, which is taken to stay as it is. A rate is that of the most reactive site that was found, however scarce, so a face with few such sites can seem as reactive as one with many. Steps, grain boundaries, dirt, later reactions, the precursor's decomposition in the gas and the growth of nuclei are left out, so a ratio of first steps' rates isn't a film's selectivity. This method's transition states missed our check against measurements: r²SCAN+rVV10 put 18 of 19, mostly of small molecules on silicon and metals, lower against the gas than experiments do, and was off by 0.38 eV on average (76% of their mean size, or 3.7 decades in a rate at 250 °C), and rev-vdW-DF2 by 0.30 eV (59%). A second check judged r²SCAN+rVV10's mean errors by pass marks that we fixed beforehand. Its measurements are mostly of small molecules, and its desorptions mostly of weakly bound ones, near 200 K. The 55 free-energy barriers to desorption from metals were 22% off, mostly too high, which passes, but is no better than guessing one value for all (rev-vdW-DF2 was 30% off, mostly too low, and misses). Without Au and Ag r²SCAN+rVV10's error is 32%, which would miss. The 31 on bare oxides and graphite were 18% off, which passes (rev-vdW-DF2 was 29% off, and misses). The 20 prefactors of desorption were 1.5 decades off, mostly too high, which only just passes, but is no better than guessing one value for all. The 16 free-energy barriers to a first reaction on metals were 26% off, mostly too low, which misses (rev-vdW-DF2 was 26% off, mostly too low, and misses). The 14 free-energy barriers to a layer's decomposition on metals were 51% off, mostly too high, which misses, and is no better than guessing one value for all (rev-vdW-DF2 was 50% off, and misses). The worst was four times too high, in a perfect layer that left its fragments no free site, and 3 more layers gave no value. The 10 chances that a precursor reacts at a collision were 4.2 decades off, too high in 8, which misses, and is no better than guessing one value for all (rev-vdW-DF2 was 4.0 decades off, too high in 8, and misses). About half of those references are our estimates from the dose that saturates a face, whereas the calculation is for its best site. The 12 chances that H₂ or CH₄ reacts at a collision with a metal were 1.6 decades off, too high in 12, which passes (rev-vdW-DF2 was 1.0 decades off, too high in 10, and passes). The 43 full layers' densities were 27% off, which misses. On metals the outcome was right for 42 of 43 molecules that react on heating, and 18 of 27 that leave whole, which misses. Another 5 of its slowest cases hadn't ended. No rate was checked for a precursor of Mo, Ru or Hf, on a native oxide, or for any precursor on a layer.", "definitions": "Energies are electronic ones, in eV, with no zero-point term. A binding energy, a top and a reaction energy count from the surface and the molecule apart, and are negative where they lie lower. A reaction's top is its highest saddle, or what stands in for one, and its products may lie higher still. Its barrier is that top above the whole molecule's bound state, as it's given. No barrier was searched between that state and the gas or a path's start, so the desorption barrier is taken as the binding's size. A reaction's values are those of the site where its path was followed, and its product may lie lower at another. A table of the fastest reaction's rates takes each method's own fastest at each temperature. But on a layer each reaction's way in from the gas was followed too, and gives the top where it's the harder step. A layer's loss counts from the intact layer, with any co-reactant apart. It's that of one of the better-held molecules, so a weaker one may go sooner, and the last ones later. A method that has no value for it is given r²SCAN+rVV10's in the fates. Those and the uptakes are a freshly dosed layer's, before any co-reactant. A star marks what is bound to the surface, and ·H a molecule or ligand that has taken up a hydrogen.", "rates": {"about": "Rates are by transition-state theory, from each named method's energies on r²SCAN+rVV10's structures, with a value for each temperature. The spread is the range of the methods' logarithms. rev-vdW-DF2 and optB88-vdW are close kin, so their agreement shows little. Gases are ideal, with their translation, rigid rotation, symmetry number and spin. Calculated vibrations are r²SCAN+rVV10's harmonic ones, of the whole molecule and of the surface's light atoms that it engages. A small imaginary one counts as real, and any under 50 cm⁻¹ is raised to that. Estimated vibrations come from a rule of ours, which turns a gas's rigid motions into soft vibrations and is fitted to calculated ones, so their prefactors are only typical ones. On 919 calculated states, most of them outside that fit, it misses the free energy's thermal part by 12% on average (about 13-fold in a rate at 280 °C), and by far more with bulky ligands, so it's shifted to match a like calculated state where there is one. For a bulky precursor that is bonded or reacting on an insulator's layer, that shift instead comes from fits of ours to how tightly its structure is held, made on about 4,000 calculated states. With each face left out in turn, they miss those states' thermal part by 5% on average (about threefold in a rate at 250 °C). They're less sure in the most crowded states, and at a top that is no saddle. On a conductor's layer the same fits are used, and are less sure, since they were made on insulators. They're corrected there by half of their mean miss on the clean face, for that precursor or else for others. Every site is taken to cover 0.2 nm², to match the calculated one, to ignore its neighbours and to trap each molecule that strikes it while it's empty. Desorption follows from that by detailed balance. “At once” marks a constant over kT/h, about 10¹³ s⁻¹, where this theory fails and no spread is given. A reaction's rate is how fast an unreacted site is converted for good, if that were its only reaction. A product can fall back until its by-product leaves, or until a further step uses it up, which is assumed to take a second. Only the time that a site spends unreacted is counted, so a rate can exceed that step's. A reaction with no barrier, whose product lies below the bound molecule, is taken straight from the gas, with no wait as that molecule, so its rate is an upper limit. A layer's group that leaves as a molecule counts as lost only once it's in the gas. An H atom that splits off an arriving molecule on a metal is assumed not to return. The rate includes the wait for a molecule, so it can't exceed the collisions, and methods that all reach that limit may still differ on the barrier. Tunnelling, other conformers and a weakly bound molecule's free gliding are left out, so the spread isn't the whole error. These are single steps on an ideal face, and not rates of growth.", "celsius": [150, 250, 350], "pressures_Pa": {"precursor": 10, "inhibitor": 100, "co-reactant": 100}}, "surfaces": {"Ru(0001)": {"is": "bare Ru(0001)", "work_function_eV": {"r²SCAN+rVV10": 5.15}}, "HfO₂": {"is": "amorphous HfO₂ with 6.7 OH per nm²", "note": "This is one patch of 1.2 nm² of one glass, whose sites differ from each other and from other patches'.", "slab's_band_edges_from_the_vacuum_eV": {"r²SCAN+rVV10": {"highest_filled": -5.69, "lowest_empty": -1.4}, "HSE06-D3(BJ)": {"highest_filled": -6.39, "lowest_empty": -1.07}}}}, "precursor_on_the_clean_surfaces": {"HfO₂": {"cell": "1.19 nm², 105 atoms before the gas, 1×1 k-points and 540 eV", "doubts": ["Some of these results are doubtful; see the notes after them."], "whole_molecule": {"held_by": "1 bond between its Hf and the face's O, 1 bond between its N and the face's Hf and 1 hydrogen bond between its N and the face's H", "shortest_distances_Å": {"its Hf to the face's O": 2.12, "its N to the face's Hf": 2.43, "its N to the face's H": 1.7}, "its_most_stretched_bond": "Hf–N, by 14%", "bader_charge_of_the_bound_molecule_e": 0.07, "binding_energy_eV": {"r²SCAN+rVV10": -1.75, "rev-vdW-DF2": -1.42, "optB88-vdW": -1.76, "HSE06-D3(BJ)": -1.78, "ωB97M-V": -1.88, "spread": "0.46 eV (26%)"}, "vibrations": "calculated"}, "fastest_reaction_by_r²SCAN+rVV10_at_250_C": {"equation": "O–H* + HfCp(NMe₂)₃ → O–Hf(C₅H₅)(NMe₂)₂* + HNMe₂", "doubts": ["Some of these results are doubtful; see the notes after them."], "sort": "exchange of its NMe₂ with the face's O–H", "lengths_at_its_top_Å": {"O–H, parting": 1.12, "H–N, forming": 1.45, "Hf–O, forming": 2.11}, "reaction_energy_with_the_by_product_in_the_gas_eV": {"r²SCAN+rVV10": -1.68, "rev-vdW-DF2": -1.4, "optB88-vdW": -1.63, "HSE06-D3(BJ)": -1.87, "ωB97M-V": -1.83, "spread": "0.47 eV (28%)"}, "the_same_with_the_product_settled_to_a_lower_form_which_the_rates_do_not_use_eV": {"r²SCAN+rVV10": -1.89, "rev-vdW-DF2": -1.62, "optB88-vdW": -1.85, "HSE06-D3(BJ)": -2.09, "ωB97M-V": -2.02, "spread": "0.47 eV (25%)"}, "desorption_barrier_of_the_by_product_eV": {"r²SCAN+rVV10": 0.79, "rev-vdW-DF2": 0.63, "optB88-vdW": 0.79, "HSE06-D3(BJ)": 0.6, "ωB97M-V": 0.87, "spread": "0.27 eV (34%)"}, "vibrations": "calculated", "log10_prefactor_per_second_at_250_C": 12.5, "notes_on_the_results": {"doubts": ["Another proposed path, which might be lower, came to nothing in DFT."]}}, "other_reactions": [{"equation": "HfCp(NMe₂)₃ → Hf(C₅H₅)(NMe₂)₂* + NMe₂*", "doubts": ["Some of these results are doubtful; see the notes after them."], "notes_on_the_results": {"doubts": ["No barrier was found.", "At 250 °C its product mostly falls back.", "Its path starts from a shallow minimum 1.08 eV above the bound molecule in r²SCAN+rVV10, so a molecule that has settled needs at least that much.", "On its path the molecule comes near its periodic image, so the values include that contact.", "Its reaction energy is that of a lower form of the product, to which no way was calculated."]}}, {"equation": "O–H* + HfCp(NMe₂)₃ → O–Hf(NMe₂)₃* + CpH", "doubts": ["Some of these results are doubtful; see the notes after them."], "r²SCAN+rVV10": {"reaction_energy_with_the_by_product_in_the_gas_eV": -0.36, "the_same_with_the_product_settled_to_a_lower_form_which_the_rates_do_not_use_eV": -1.19}, "notes_on_the_results": {"doubts": ["On its path the molecule comes near its periodic image, so the values include that contact."]}}], "notes_on_the_results": {"doubts": ["The face has rearranged under the bound molecule, in that 1 of its Hf–O bonds parted. The binding includes that, and no barrier to it was searched for."]}}}, "inhibitor_on_the_clean_surfaces": {"Ru(0001)": {"cell": "1.01 nm², 64 atoms before the gas, 3×3 k-points and 540 eV", "whole_molecule": {"held_by": "1 bond between its O and the face's Ru", "shortest_distances_Å": {"its O to the face's Ru": 2.15}, "its_most_stretched_bond": "O–H, by 4%", "bader_charge_of_the_bound_molecule_e": -0.04, "binding_energy_eV": {"r²SCAN+rVV10": -1.11, "rev-vdW-DF2": -0.92, "optB88-vdW": -0.95, "spread": "0.19 eV (17%)"}, "vibrations": "calculated", "desorption": {"log10_prefactor_per_second_at_250_C": 16.7, "log10_rate_constant_per_second": {"r²SCAN+rVV10": [4.2, 6.6, 8.2], "rev-vdW-DF2": [6.4, 8.4, 9.7], "optB88-vdW": [6.1, 8.1, 9.5], "spread": [2.2, 1.8, 1.5]}}}, "fastest_reaction_by_r²SCAN+rVV10_at_250_C": {"equation": "AcOH → OAc* + H*, by O–H scission", "doubts": ["Some of these results are doubtful; see the notes after them."], "sort": "scission of its O–H bond", "lengths_at_its_top_Å": {"O–H, parting": 1.25}, "bader_charge_of_the_gas's_atoms_at_its_end_e": -0.89, "reaction_energy_eV": {"r²SCAN+rVV10": -2.26, "rev-vdW-DF2": -1.93, "optB88-vdW": -1.94, "spread": "0.33 eV (15%)"}, "vibrations": "calculated and estimated", "log10_prefactor_per_second_at_250_C": 12.8, "notes_on_the_results": {"doubts": ["Its reaction energy is that of a lower form of the product, to which no way was calculated."]}}, "other_reactions": [{"equation": "AcOH → C₂H₃O₂* + H*, by C–H scission", "doubts": ["Some of these results are doubtful; see the notes after them."], "r²SCAN+rVV10": {"reaction_energy_eV": -1.68}, "notes_on_the_results": {"doubts": ["Its reaction energy is that of a lower form of the product, to which no way was calculated."]}}]}, "HfO₂": {"cell": "1.19 nm², 105 atoms before the gas, 1×1 k-points and 540 eV", "whole_molecule": {"held_by": "1 bond between its O and the face's Hf and 1 hydrogen bond between its H and the face's O", "shortest_distances_Å": {"its O to the face's Hf": 2.34, "its H to the face's O": 1.51}, "its_most_stretched_bond": "O–H, by 7%", "bader_charge_of_the_bound_molecule_e": -0.03, "binding_energy_eV": {"r²SCAN+rVV10": -1.33, "rev-vdW-DF2": -1.14, "optB88-vdW": -1.29, "HSE06-D3(BJ)": -1.31, "ωB97M-V": -1.31, "spread": "0.19 eV (14%)"}, "vibrations": "calculated", "desorption": {"log10_prefactor_per_second_at_250_C": 17.5, "log10_rate_constant_per_second": {"r²SCAN+rVV10": [2.5, 7.3], "rev-vdW-DF2": [4.8, 7.2, 8.9], "optB88-vdW": [3.0, 5.8, 7.7], "HSE06-D3(BJ)": [2.8, 5.6, 7.5], "ωB97M-V": [2.7, 5.6, 7.5]}}}, "fastest_reaction_by_r²SCAN+rVV10_at_250_C": {"equation": "OH* + AcOH → OAc* + H₂O", "sort": "condensation of its O–H with the face's O–H group", "lengths_at_its_top_Å": {"O–H, parting": 1.2, "H–O, forming": 1.23, "Hf–O, forming": 2.49}, "reaction_energy_with_the_by_product_in_the_gas_eV": {"r²SCAN+rVV10": -0.66, "rev-vdW-DF2": -0.55, "optB88-vdW": -0.63, "HSE06-D3(BJ)": -0.63, "ωB97M-V": -0.67, "spread": "0.12 eV (18%)"}, "desorption_barrier_of_the_by_product_eV": {"r²SCAN+rVV10": 0.53, "rev-vdW-DF2": 0.41, "optB88-vdW": 0.46, "HSE06-D3(BJ)": 0.51, "ωB97M-V": 0.46, "spread": "0.12 eV (23%)"}, "vibrations": "calculated and estimated", "log10_prefactor_per_second_at_250_C": 13.1}, "other_reactions": [{"equation": "AcOH → OAc* + H*, by O–H scission", "r²SCAN+rVV10": {"reaction_energy_eV": -1.57}, "notes_on_the_results": {"doubts": ["No barrier was found.", "At 250 °C its product mostly falls back."]}}]}}, "inhibitor_layers": {"Ru(0001)": {"form": "a layer of C₂H₃O₂ from AcOH, held by O–Ru bonds (AcOH → C₂H₃O₂* + ½ H₂)", "molecules_in_the_cell": 12, "molecules_per_nm2": 7.6, "height_Å": 4.6, "bonds_to_the_face": {"O–Ru": {"for_each_molecule": 2.0, "mean_Å": 2.08}}, "share_of_the_face_hidden_from_above": 0.99, "widest_opening_from_above_Å": 0.4, "widest_opening_with_one_missing_Å": 2.1, "energy_of_adding_the_first_eV": {"r²SCAN+rVV10": -1.55, "rev-vdW-DF2": -1.35, "optB88-vdW": -1.44, "spread": "0.20 eV (13%)"}, "loss_by_heat": {"equation": "C₂H₃O₂* → C₂H₃O* + O*", "doubts": ["An acid's layer on a metal may also decompose by C–H scission, which wasn't searched, and so may go far sooner than this.", "Some of these results are doubtful; see the notes after them."], "reaction_energy_eV": {"r²SCAN+rVV10": 2.07, "rev-vdW-DF2": 2.01, "optB88-vdW": 2.04, "spread": "0.06 eV (3%)"}, "vibrations": "calculated and estimated", "log10_rate_of_crossing_its_top_per_molecule_per_second": {"r²SCAN+rVV10": [-19.1, -12.9, -8.7], "rev-vdW-DF2": [-18.3, -12.3, -8.2], "optB88-vdW": [-19.3, -13.0, -8.8], "spread": [1.0, 0.7, 0.6]}, "notes_on_the_results": {"doubts": ["By r²SCAN+rVV10 at 250 °C its product mostly falls back, so its rate of crossing is an upper limit on its decomposing by this path.", "In C₂H₃O₂* → C₂H₃O* + O* nothing was followed to the gas. Its products lie where the path ended, which may be far above their lowest places. So the molecule may decompose nearly as fast as it crosses that top."]}}, "loss_by_H₂O": {"equation": "C₂H₃O₂* + H₂O → AcOH + OH*", "doubts": ["Some of these results are doubtful; see the notes after them."], "note": "In r²SCAN+rVV10 its top is crossed far faster than this, and the rate is set by the escape of what leaves.", "reaction_energy_with_the_by_product_adsorbed_eV": {"r²SCAN+rVV10": 0.48, "rev-vdW-DF2": 0.65, "optB88-vdW": 0.63, "spread": "0.17 eV (35%)"}, "reaction_energy_with_the_by_product_in_the_gas_eV": {"r²SCAN+rVV10": 1.57, "rev-vdW-DF2": 1.38, "optB88-vdW": 1.5, "spread": "0.19 eV (12%)"}, "vibrations": "calculated", "log10_rate_per_molecule_per_second": {"r²SCAN+rVV10": [-10.6, -7.1, -4.7], "rev-vdW-DF2": [-8.4, -5.7, -4.3], "optB88-vdW": [-9.8, -6.5, -4.5], "spread": [2.2, 1.4, 0.4]}, "notes_on_the_results": {"doubts": ["This is of H₂O's binding. The face has rearranged under the bound molecule, in that 1 of its Ru–O bonds parted. The binding includes that, and no barrier to it was searched for."]}}}, "HfO₂": {"height_Å": 2.2, "bonds_to_the_face": {"C–Hf": {"for_each_molecule": 0.2, "mean_Å": 2.74}, "O–Hf": {"for_each_molecule": 2.4, "mean_Å": 2.26}}, "share_of_the_face_hidden_from_above": 0.95, "widest_opening_with_one_missing_Å": 1.4, "energy_of_adding_the_first_eV": {"r²SCAN+rVV10": -0.66, "rev-vdW-DF2": -0.55, "optB88-vdW": -0.63, "HSE06-D3(BJ)": -0.63, "ωB97M-V": -0.67, "spread": "0.12 eV (18%)"}, "loss_by_H₂O": {"equation": "C₂H₃O₂* + H₂O → AcOH + OH*", "doubts": ["Where a top has no imaginary vibration, its softest one is taken as the reaction's.", "Some of these results are doubtful; see the notes after them."], "reaction_energy_with_the_by_product_in_the_gas_eV": {"r²SCAN+rVV10": 0.88, "rev-vdW-DF2": 0.72, "optB88-vdW": 0.86, "ωB97M-V": 0.97}, "vibrations": "calculated", "log10_rate_per_molecule_per_second": {"r²SCAN+rVV10": [-5.6, -4.2, -3.2], "rev-vdW-DF2": [-6.4, -4.9, -3.8], "optB88-vdW": [-5.7, -4.3, -3.3], "HSE06-D3(BJ)": [-6.5, -5.0, -3.9], "ωB97M-V": [-6.0, -4.5, -3.5], "spread": [0.9, 0.7]}, "notes_on_the_results": {"doubts": ["Another proposed path, which might be lower, came to nothing in DFT.", "Its top has no imaginary vibration among the atoms that were moved, so it's very flat, or needs more of the face to move.", "The layer is crowded, in that its weakest molecule gains 0.8 eV less than a lone one in r²SCAN+rVV10. Any one molecule's loss can relieve that, so a fast loss may only thin the layer."]}}, "notes_on_the_results": {"doubts": ["At 200 °C, with the inhibitor at 100 Pa and what it gives off at 0.1 Pa, this layer's free energy is about 0.3 eV a cell above that of a layer of 7 molecules, by r²SCAN+rVV10 and a lone molecule's thermal terms. So it would fill only with more of the inhibitor, or less of that gas."]}}}, "precursor_on_a_full_layer": {"Ru(0001)": {"cell": "1.57 nm², with 184 atoms in the slab and its layer, 2×2 k-points and a cutoff of 540 eV", "whole_molecule": {"held_by": "no bond or hydrogen bond, going by distances", "shortest_distances_Å": {"its H to an inhibitor's H": 2.24}, "height_of_its_Hf_above_the_undisturbed_layer's_highest_heavy_atom_Å": 4.4, "bader_charge_of_the_bound_molecule_e": 0.01, "binding_energy_eV": {"r²SCAN+rVV10": -0.59, "rev-vdW-DF2": -0.5, "optB88-vdW": -0.78, "spread": "0.28 eV (47%)"}, "vibrations": "estimated", "desorption": {"log10_rate_constant_per_second": {"r²SCAN+rVV10": ["at once", "at once", "at once"], "rev-vdW-DF2": ["at once", "at once", "at once"], "optB88-vdW": [11.2, 12.7, "at once"]}}}}, "HfO₂": {"cell": "1.19 nm², with 145 atoms in the slab and its layer, 1×1 k-points and a cutoff of 540 eV", "whole_molecule": {"held_by": "no bond or hydrogen bond, going by distances", "shortest_distances_Å": {"its H to an inhibitor's O": 2.45}, "height_of_its_Hf_above_the_undisturbed_layer's_highest_heavy_atom_Å": 1.8, "bader_charge_of_the_bound_molecule_e": 0.02, "binding_energy_eV": {"r²SCAN+rVV10": -0.96, "rev-vdW-DF2": -0.8, "optB88-vdW": -1.17, "HSE06-D3(BJ)": -0.93, "ωB97M-V": -1.1, "spread": "0.37 eV (39%)"}, "vibrations": "estimated", "desorption": {"log10_prefactor_per_second_at_250_C": 19.1, "log10_rate_constant_per_second": {"r²SCAN+rVV10": [9.1, 11.0, 12.3], "rev-vdW-DF2": [10.9, 12.5, "at once"], "optB88-vdW": [6.5, 8.9, 10.5], "HSE06-D3(BJ)": [9.3, 11.2, 12.4], "ωB97M-V": [7.3, 9.6, 11.1], "spread": [4.4, 3.6, null]}}}, "reactions": "The layer leaves no site for exchange of its NMe₂ with the face's O–H. The clean face's reaction O–H* + HfCp(NMe₂)₃ → O–Hf(NMe₂)₃* + CpH wasn't searched here. The clean face's reaction HfCp(NMe₂)₃ → Hf(C₅H₅)(NMe₂)₂* + NMe₂* wasn't searched here. The products of an attack at the O that anchors the inhibitor, with a ligand going to the face's Hf didn't keep their bonds as DFT relaxed them."}}, "precursor_on_a_layer_with_one_molecule_missing": {"Ru(0001)": {"cell": "1.57 nm², with 177 atoms in the slab and its layer, 2×2 k-points and a cutoff of 540 eV", "whole_molecule": {"held_by": "no bond or hydrogen bond, going by distances", "shortest_distances_Å": {"its C to an inhibitor's H": 2.7}, "height_of_its_Hf_above_the_undisturbed_layer's_highest_heavy_atom_Å": 3.9, "bader_charge_of_the_bound_molecule_e": 0.01, "binding_energy_eV": {"r²SCAN+rVV10": -0.66, "rev-vdW-DF2": -0.54, "optB88-vdW": -0.81, "spread": "0.27 eV (41%)"}, "vibrations": "estimated", "desorption": {"log10_rate_constant_per_second": {"r²SCAN+rVV10": [12.6, "at once", "at once"], "rev-vdW-DF2": ["at once", "at once", "at once"], "optB88-vdW": [10.8, 12.4, "at once"]}}}, "fastest_reaction_by_r²SCAN+rVV10_at_250_C": {"equation": "HfCp(NMe₂)₃ → C₁₁H₂₂HfN₃* + H*, by C–H scission", "doubts": ["Some of these results are doubtful; see the notes after them."], "sort": "scission of one of its C–H bonds", "lengths_at_its_top_Å": {"C–H, parting": 2.01}, "reaction_energy_eV": {"r²SCAN+rVV10": 0.26, "rev-vdW-DF2": 0.54, "optB88-vdW": 0.19, "spread": "0.35 eV (135%)"}, "vibrations": "estimated", "log10_prefactor_per_second_at_250_C": 11.4, "notes_on_the_results": {"doubts": ["By r²SCAN+rVV10 at 250 °C its H could return within a second, so its rate holds only if that H is carried off.", "Its product has a HfC₁₁H₂₂N₃ with no bond to the face or the layer. Whether that would stay wasn't calculated."]}}}, "HfO₂": {"cell": "1.19 nm², with 140 atoms in the slab and its layer, 1×1 k-points and a cutoff of 540 eV", "not_searched": ["The clean face's reaction O–H* + HfCp(NMe₂)₃ → O–Hf(NMe₂)₃* + CpH wasn't searched here.", "The clean face's reaction HfCp(NMe₂)₃ → Hf(C₅H₅)(NMe₂)₂* + NMe₂* wasn't searched here."], "whole_molecule": {"held_by": "no bond or hydrogen bond, going by distances", "shortest_distances_Å": {"its H to an inhibitor's O": 2.45}, "height_of_its_Hf_above_the_undisturbed_layer's_highest_heavy_atom_Å": 2.6, "bader_charge_of_the_bound_molecule_e": 0.02, "binding_energy_eV": {"r²SCAN+rVV10": -0.78, "rev-vdW-DF2": -0.7, "optB88-vdW": -1.01, "HSE06-D3(BJ)": -0.82, "ωB97M-V": -0.9, "spread": "0.31 eV (40%)"}, "vibrations": "estimated", "desorption": {"log10_prefactor_per_second_at_250_C": 19.1, "log10_rate_constant_per_second": {"r²SCAN+rVV10": [11.1, 12.6, "at once"], "rev-vdW-DF2": [12.1, "at once", "at once"], "optB88-vdW": [8.4, 10.5, 11.8], "HSE06-D3(BJ)": [10.7, 12.3, "at once"], "ωB97M-V": [9.7, 11.5, 12.7], "spread": [3.7, null, null]}}}, "other_reactions": [{"equation": "[C₂H₃O₂]* + HfCp(NMe₂)₃ → NMe₂* + [C₂H₃O₂]Hf(C₅H₅)(NMe₂)₂*, where the inhibitor's group is in square brackets", "doubts": ["Some of these results are doubtful; see the notes after them."], "r²SCAN+rVV10": {"reaction_energy_eV": 1.01}, "notes_on_the_results": {"doubts": ["At 250 °C its product mostly falls back.", "Other bonds changed too, or an inhibitor was pushed up, and the energies include that."]}}], "notes_on_the_results": {"doubts": ["The precursor binds less strongly here than on the full layer. That layer's pose was tried here too, less the missing molecule, and did worse than there."]}}}, "comparison": {"about": "These are calculated steps on ideal slabs, and no forecast of whether or where a film grows, even where the methods agree. A rule that we built on such steps called 22 of 50 published cases of selective deposition rightly (44%), where always saying “no selectivity” gets 25. What follows comes from the same states as the rates above. The precursor's uptake is how often an empty site gains it for at least a second. Where the bound molecule stays that long, every collision is assumed to count, less any that a calculated saddle before that state turns back. Otherwise it's the collisions times the chance of its likeliest reaction that leaves its central atom there. It has a range where a product can fall back or carry that atom off, or where the whole molecule, if it ignored its neighbours, would fill most sites but leaves within a second, as the further step that uses that state up takes a second or no time. Where r²SCAN+rVV10 has a by-product leave within that second, its calculated exit is the further step, and gives no range. By our own criterion the inhibitor stays where a lone molecule takes the layer's form within 100 s at 100 Pa, and then can't return to the gas within a second. A form that loses an H to a metal, or an acidic one to a bare metallic nitride's N or a metal's adsorbed O (whose hop to the metal is assumed), stays instead unless it's over 0.2 eV uphill in free energy, with that H adsorbed or gone as H₂ at 0.1 Pa, and always where we lack the H's energy. The layer is then taken to be complete, unless heat removes one of its molecules, or takes one over the top of a scission on a metal (other than a β hydrogen's), within a second, which may only thin it, and the precursor then has no rate. Nor has it where a form that wouldn't last crosses such a top, or loses one of two fragments other than H, sooner than it returns to the gas. Otherwise, where no form stays the surface is taken to be clean, though a few molecules may still break there, and where only another form does, whose layer wasn't calculated, the precursor has no rate. A layer is full by our own cut-off on what a further molecule gains, and a missing molecule's site is as it was before the inhibitor came. Further bonds, cross-links and reactions of a molecule's leftover ligands are left out, and only a few sorts of loss were searched. A form that has given off a by-product is assumed not to return, though on a hydroxylated oxide it might, by taking a neighbouring OH's proton.", "the_inhibitor's_fate": {"Ru(0001)": {"note": "These leave out a possible way of decomposing, which wasn't searched.", "r²SCAN+rVV10": ["stays", "stays", "stays"], "rev-vdW-DF2": ["stays", "stays", "stays"], "optB88-vdW": ["stays", "stays", "stays"]}, "HfO₂": {"note": "These leave out its decomposition, which has no calculated rate.", "r²SCAN+rVV10": ["stays but may not fill its layer", "stays but may not fill its layer", "stays but may not fill its layer"], "rev-vdW-DF2": ["stays but may not fill its layer", "stays but may not fill its layer", "stays but may not fill its layer"], "optB88-vdW": ["stays", "stays", "stays"], "HSE06-D3(BJ)": ["stays but may not fill its layer", "stays but may not fill its layer", "stays but may not fill its layer"], "ωB97M-V": ["stays but may not fill its layer", "stays but may not fill its layer", "stays"]}}, "log10_of_the_precursor's_uptake_on_Ru(0001)_over_that_on_HfO₂": {"without the inhibitor": {"r²SCAN+rVV10": [0.0, 0.0, 0.0], "rev-vdW-DF2": [0.0, 0.0, 0.3], "optB88-vdW": [0.0, 0.0, 0.0], "spread": [0.0, 0.0, 0.3]}}, "at_250_C": {"the inhibitor": "By r²SCAN+rVV10, on Ru(0001) the inhibitor stays, and on HfO₂ it stays but may not fill its layer. On Ru(0001) the layer may decompose far sooner than calculated, by a scission that wasn't searched. On HfO₂ the full layer's free energy is about 0.3 eV a cell above that of 7 of its 8 molecules, with its by-product at 0.1 Pa, so it may not fill. On HfO₂ no rate is given for the layer's loss by heat. The film's own surface is like HfO₂, so in this model further doses of the inhibitor would fare on the film as they do there.", "without the inhibitor": "By r²SCAN+rVV10, on Ru(0001) the precursor binds by 3.5 eV and stays, and is assumed to be taken up at every collision, which is an upper limit, as any barrier on its way in is left out. On HfO₂ the precursor is taken up by reacting (O–H* + HfCp(NMe₂)₃ → O–Hf(C₅H₅)(NMe₂)₂* + HNMe₂), at about 10^4 s⁻¹. Its calculated uptake is within tenfold on the two by all 3 methods. It's over 1 s⁻¹ on both by all 3 methods."}}, "run_times": {"about": "Measured hours of all the calculations that this pair draws on, most of which other records share. A card is a GPU.", "programs": ["dft", "dft", "PET-MAD-S 1.6.0", "dft-python", "simple-dftd3 1.7"], "r²SCAN+rVV10": {"core_hours": 1700.45, "card_hours": 0.13}, "rev-vdW-DF2": {"core_hours": 230.21}, "optB88-vdW": {"core_hours": 231.18}, "HSE06-D3(BJ)": {"core_hours": 7.59, "card_hours": 0.3}, "ωB97M-V": {"core_hours": 29.9, "card_hours": 0.65}, "searches, and other runs": {"core_hours": 995.07, "card_hours": 0.36}}}